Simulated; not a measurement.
{"formula": "RuRh2Ga3", "space_group": "P-3m1", "property": "Mössbauer parameters", "of": {"nucleus": "99Ru"}, "method": {"name": "r²SCAN", "program": "dft", "known_error": "In our tests its isomer shifts missed 11 measured ones by 0.06 mm/s on average, of a range of 1.9."}, "notes": ["The parameters are for atoms at rest. Velocities are for the γ ray of 89.4 keV. The coupling is eQVzz, for the excited level's tabulated quadrupole moment Q of +231 mb (Stone, IAEA, INDC(NDS)-0833, 2021).", "The isomer shift is against Ru metal, from the density at the nucleus by a straight line that is fitted to the measured shifts of 11 sites. Four of those are complex ions, which we calculated in salts of our own choice. We haven't compared this nucleus's calculated couplings with measured ones."], "structure": {"cell": {"a": 4.237, "c": 10.387}, "sites": [["Ru", "2d", "1/3", "2/3", 0.1685], ["Rh", "1a", 0, 0, 0], ["Rh", "1b", 0, 0, 0.5], ["Rh", "2d", "1/3", "2/3", 0.6631], ["Ga", "2c", 0, 0, 0.2482], ["Ga", "2d", "1/3", "2/3", 0.4148], ["Ga", "2d", "1/3", "2/3", 0.9167]], "relaxed_in": "r²SCAN", "starting_structure": "a guess, made by putting other elements into another crystal's structure, and relaxing or resizing it with learned potentials"}, "values": {"sites": {"Ru": {"isomer_shift_mm_per_s": -0.65, "quadrupole_coupling_mm_per_s": -0.02, "Vzz_1e21_V_per_m2": -0.32, "asymmetry": 0, "Vzz_axis": "along c (towards a neighbouring Ga)"}}}, "ground_state": {"method": "r²SCAN", "program": "dft", "energy_above_hull_meV_per_atom": 0, "magnetic_order": "none"}, "notes_on_the_results": {"notes": ["By Löwdin's projections, Ru's d orbitals hold 7.60 electrons, and dxy + dx²−y² − (dxz + dyz)/2 − dz² is 0.00, with z along the axis of Vzz. These counts move charge from anions to cations, so they compare only between sites with like neighbours, and to about 0.03 electron. A positive imbalance makes Vzz more positive, but uneven p orbitals, which aren't counted, often outweigh it."]}, "run_times": {"this_property": ["r²SCAN single point with electric field gradients (12 atoms, 1,125 k-points): 19 s on 16 vCPUs (Intel Xeon).", "r²SCAN single point with electric field gradients (12 atoms, 576 k-points): 35 s on 4 vCPUs (Intel Xeon).", "r²SCAN single point (12 atoms, 576 k-points): 40 s on 4 vCPUs (Intel Xeon).", "Together these used 10 vCPU-minutes."]}}